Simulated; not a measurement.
{"step": "SiHCl3* → SiHCl2* + Cl*", "face": "Ir(111)", "about": "Part of a network of reactions for the thermal atomic layer deposition of Ir on itself. The slab was cut from the crystal at rev-vdW-DF2's lattice (a = 3.859 Å), and is 11.1 Å thick, with its lowest 67% of atoms held. In rev-vdW-DF2's tests of this slab with Cl, CO and an adatom, a finer k-mesh than the energies' moved an energy of adsorption by up to 0.02 eV (1.0%), a wider cell (where the site was the same) by 0.05 eV (2.3%), and more held layers by 0.06 eV (2.9%), where the percentages are of those energies' mean size.", "method": "Plane-wave PAW DFT in our DFT code. rev-vdW-DF2 made the structures and vibrations, from starts that learned potentials proposed, and r²SCAN+rVV10, optB88-vdW and RPBE are single points on those structures. optB88-vdW is close kin to rev-vdW-DF2, so their agreement shows little, and RPBE has no dispersion, so it binds large fragments too weakly. A star marks what is adsorbed. Each fragment is alone in its cell on a clean face, where a film that grows is crowded and rough. Energies are electronic, with no zero-point energy unless they say so. The slab is Ir96, with its lowest 64 atoms held, in a cell of 1.03 nm² by 30 Å, with a dipole correction. Its k-mesh is 2×2 shifted for structures and 3×3 shifted for energies, which are extrapolated from a Gaussian smearing of 0.2 eV. Each energy had a search for lower electronic states. rev-vdW-DF2's also tested for a magnet, and the other methods have spin only where it found one. Wavenumbers are with the slab held still, so by the reduced mass the stretch of a bond to one of its atoms is too low, by up to about half where that atom is much the lighter. Reactants and products are each at their lowest found, and apart, from runs that aren't among those timed here. For a metal complex that any cycle doses, a whole silane, H2, O2, O3 and N2O, that is only among the forms in which it lands from the gas. Free molecules and solids were relaxed in rev-vdW-DF2 too, in cells and meshes of their own, and each method has one cutoff for them and the slab. Atoms count as bonded within 1.22 times the sum of their covalent radii plus 0.1 Å, and hollows of different stacking aren't told apart.", "search": "The learned potential PET-MAD began 18 scans and 40 guesses with the bonds half made, and refined the lowest, which it also tried at 24 other places. Another learned potential climbed from 32 copies of the lowest tops. DFT tried 2 of the lowest paths, and a lower one may exist. Moves between sites and conformers are taken to be faster than the step. One calculator jumped between all these structures, which is the likely cause of any warning on its trajectory's energy.", "known_errors": ["Against 15 barriers of small molecules on Ru, Rh, Ir and NiAl, derived from measurements (three are those of functionals that match molecular beams, one of them RPBE), the mean absolute error was 0.41 eV (46% of the mean size) in rev-vdW-DF2, 0.50 (55%) in r²SCAN+rVV10, 0.35 (39%) in optB88-vdW and 0.16 (18%) in RPBE. On average rev-vdW-DF2 put the 7 from the gas 0.56 eV (77%) too low, the 5 splittings on the surface 0.29 eV (31%) too low and the 3 recombinations 0.28 eV (22%) too high. In rev-vdW-DF2, 29 differences between them of over 0.2 eV (0.87 on average) were 58% off, and 86% had the right sign. So rev-vdW-DF2 missed our pass mark (0.2 eV and 25%, with differences under 50% off and 85% right in sign). RPBE met it. Trends between faces are barely tested. No measured case had a halogen, a precursor or a large ligand, or was on Mo or a silicide.", "A random 162 steps were searched again on PET-MAD alone, about three times as hard and from another seed. In rev-vdW-DF2 its top was over 0.1 eV lower (about 14% of a typical barrier) in 24, and that much higher in 11. Only 10 of the lower ones were converged saddles that lead to the products, and those were at most 0.5 eV lower.", "As a test of the program alone, VASP made r²SCAN+rVV10 single points on the same structures for 1099 steps of smaller fragments without spin. Its barriers differed from our DFT code's by a mean 0.004 eV (0.6% of their mean size), and by at most 0.03."], "outcome": "The top is a saddle that was converged on DFT's forces, with a negative curvature along its mode. DFT relaxations from its two sides gave the structures before and after it. Those could stop at 0.05 eV/Å, so either may be a shelf and no true minimum. The saddle's mode hardly changes the reacting Cl–Si distance, so it's mainly another motion, such as a turn, a slide or an approach to the slab.", "top_above_the_reactants_eV": {"rev-vdW-DF2": 0.49, "r²SCAN+rVV10": 0.46, "optB88-vdW": 0.6, "RPBE": 0.97, "range": "0.51 eV, 81% of their mean size (0.14 eV without RPBE)"}, "top_above_the_free_molecule_eV": {"rev-vdW-DF2": 0.03, "r²SCAN+rVV10": -0.18, "optB88-vdW": 0.03, "RPBE": 1.37, "range": "1.55 eV, 385% of their mean size (0.21 eV without RPBE)", "signs": "differ, but only by RPBE's"}, "reaction_energy_eV": {"rev-vdW-DF2": -1.39, "r²SCAN+rVV10": -1.64, "optB88-vdW": -1.21, "RPBE": -0.84, "range": "0.80 eV, 63% of their mean size (0.43 eV without RPBE)", "signs": "agree"}, "rates": {"about": "By transition-state theory, at kT/h over the highest in free energy of the top and the two sides, with no tunnelling, diffusion or count of equivalent paths. Where two fragments meet, a constant is per site, and is to be multiplied by both coverages. The adsorbate's atoms vibrate harmonically on a rigid slab, with imaginary modes and those under 50 cm⁻¹ raised to that, which understates the entropy of what is loosely bound.", "°C": [200, 300, 400], "forward": {"rev-vdW-DF2_zero_point_change_to_the_top_eV": -0.01, "rev-vdW-DF2_prefactor_over_the_top_at_300_°C_per_s": "6.3e+11", "log10_rate_constant_per_s": {"rev-vdW-DF2": [6.7, 7.6, 8.2], "r²SCAN+rVV10": [7.1, 7.9, 8.5], "optB88-vdW": [5.6, 6.7, 7.4], "RPBE": [1.6, 3.4, 4.7], "range": [5.5, 4.5, 3.8], "range_without_RPBE": [1.5, 1.2, 1.1]}}, "backward": {"rev-vdW-DF2_zero_point_change_to_the_top_eV": 0.0, "rev-vdW-DF2_prefactor_over_the_top_at_300_°C_per_s": "6.5e+12", "log10_rate_constant_per_s": {"rev-vdW-DF2": [-7.3, -3.8, -1.3], "r²SCAN+rVV10": [-9.6, -5.7, -2.9], "optB88-vdW": [-6.5, -3.1, -0.7], "RPBE": [-6.4, -3.1, -0.7], "range": [3.2, 2.6, 2.2], "range_without_RPBE": [3.1, 2.6, 2.2]}}, "from_the_gas": {"about": "Of an ideal gas that is trapped at every collision, and then either leaves or takes this step, on 15 sites a nm².", "collisions_per_site_and_s_at_10_Pa": [6900.0, 6300.0, 5800.0], "log10_chance_per_collision": {"rev-vdW-DF2": [-4.9, -4.6, -4.4], "r²SCAN+rVV10": [-2.7, -2.8, -2.9], "optB88-vdW": [-4.8, -4.6, -4.4], "RPBE": [-19.2, -16.4, -14.5], "range": [16.5, 13.6, 11.6], "range_without_RPBE": [2.2, 1.8, 1.5]}}}, "in_rev-vdW-DF2": {"apart": {"SiHCl3*": "no bond to the slab", "Cl*": "Cl to 3 Ir", "SiHCl2*": "Si to 1 Ir; Cl to 1 Ir"}, "along_the_path": {"before": {"eV_against_the_top_on_the_structures_mesh": -0.5, "parting_Cl1–Si2_Å": 2.04, "bonded": "no bond to the slab"}, "top": {"eV_against_the_top_on_the_structures_mesh": 0.0, "parting_Cl1–Si2_Å": 2.07, "bonded": "Cl to 1 Ir (×2)"}, "after": {"eV_against_the_top_on_the_structures_mesh": -1.61, "parting_Cl1–Si2_Å": 3.3, "bonded": "Cl to 1 Ir (×2); Si to 1 Ir"}}, "at_the_top": {"bonds_to_the_slab_Å": {"Cl4–Ir(s)": [2.52], "Cl5–Ir(s)": [2.52]}, "own_bonds_Å": {"Cl1–Si2": 2.07, "Si2–H3": 1.48, "Si2–Cl4": 2.13, "Si2–Cl5": 2.13}, "bader_charge_e": -0.0, "bader_charges_e": {"Cl1": -0.7, "Si2": 2.56, "H3": -0.61, "Cl4": -0.62, "Cl5": -0.62}, "work_function_eV": {"clean": 5.75, "with_it": 5.06}, "d_band_centre_of_the_bonded_atoms_when_clean_eV": -2.13, "largest_move_of_a_slab_atom_Å": 0.07, "wavenumbers_cm-1": "154i 30 63 65 84 94 134 140 187 339 447 534 760 867 2181", "structure_Å": "Cl1 0.00 0.00 3.21; Si2 -1.78 -1.05 3.06; H3 -2.06 -1.22 4.51; Cl4 -1.95 -3.10 2.54; Cl5 -3.65 -0.18 2.54; Ir(s) -2.30 -2.96 0.05; Ir(s) -3.69 -0.55 0.05"}}, "notes": ["SiHCl3* is taken as it lands from the gas, with no full bond from its Si to the slab. A form with one may be much lower, and may be the one in which it lands on another face.", "In RPBE the reactant lies above the free molecule at this structure, so that method's rates here mean little."], "doubts": ["Some of these results are doubtful; see the notes after them."], "notes_on_the_results": {"doubts": ["On PET-MAD the molecule broke as it landed in 68 of 112 tries, so it probably also has a faster way to split than this one."]}, "run_times": ["a search for a fragment's poses with the learned potential PET-MAD (101 atoms): 3,371 s on 16 vCPUs (Intel Xeon).", "a search for a step's saddles with the learned potential PET-MAD (101 atoms): 1,562 s on 16 vCPUs (AMD EPYC).", "rev-vdW-DF2 search for a saddle and its ends in our DFT code, with the learned potential PET-MAD choosing the steps, 2 runs (101 atoms): 926 to 2,030 s each on 16 vCPUs (AMD EPYC, Intel Xeon).", "rev-vdW-DF2 relaxation of a slab in our DFT code (96 atoms): 58 s on 16 vCPUs (AMD EPYC).", "rev-vdW-DF2 single point on a slab in our DFT code, with a search for lower electronic states, 3 runs (96 to 101 atoms): 37 to 498 s each on 16 vCPUs (AMD EPYC).", "r²SCAN+rVV10 single point on a slab in our DFT code, with a search for lower electronic states, 2 runs (96 to 101 atoms): 276 to 408 s each on 16 vCPUs (AMD EPYC, Intel Xeon).", "optB88-vdW single point on a slab in our DFT code, with a search for lower electronic states, 2 runs (96 to 101 atoms): 70 to 100 s each on 16 vCPUs (AMD EPYC, Intel Xeon).", "RPBE single point on a slab in our DFT code, with a search for lower electronic states, 2 runs (96 to 101 atoms): 52 to 191 s each on 16 vCPUs (AMD EPYC, Intel Xeon).", "searches for saddles and their ends with a learned potential, and not DFT (101 atoms): 6 s on one shared H100.", "rev-vdW-DF2 force constants of an adsorbate by finite differences in our DFT code (101 atoms): 1,233 s on 16 vCPUs (Intel Xeon)."]}